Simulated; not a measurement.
{"formula": "Ba2Pd4GaGe3", "space_group": "P-4m2", "property": "relaxed structure and formation energy", "method": {"name": "r²SCAN", "program": "dft", "known_error": "On alloys and other crystals with few anions or none in our tests, it missed measured formation enthalpies by 0.05 eV per atom and volumes by 1.5% on average. Its competing phases and elements may have used any of our builds. Put on one zero, their energies agreed within 0.13 meV per atom in nine of ten, but about one magnetic run in fifty ended in another state."}, "notes": ["A learned potential took the relaxation's first steps, and DFT finished it. No distortion of lower symmetry was looked for, except any that an order of spins or orbitals brings, so the crystal may be unstable against one.", "The hull is built from a list of measured and predicted phases of these elements, in the same method. Most of those were relaxed by a learned potential and then loosely by DFT, which in a few left the potential's cell as it was.", "In our tests the cohesive energies of 22 transition metals missed by 0.4 eV per atom on average, and a compound carries its elements' errors in proportion.", "The states at the Fermi level are averaged over about 0.1 eV.", "A label such as Pd1 counts that element's sites, in the structure's order.", "Our list of phases has no other structure of this formula, so none was compared."], "structure": {"cell": {"a": 4.502, "c": 10.408}, "sites": [["Ba", "2g", 0, 0.5, 0.2521], ["Pd", "1a", 0, 0, 0], ["Pd", "1b", 0.5, 0.5, 0], ["Pd", "2g", 0, 0.5, 0.6248], ["Ga", "1c", 0.5, 0.5, 0.5], ["Ge", "1d", 0, 0, 0.5], ["Ge", "2g", 0, 0.5, 0.8837]], "relaxed_in": "r²SCAN", "before_relaxation": {"source": "a calculated one from the Alexandria database", "space_group": "P-4m2", "cell": {"a": 4.549, "c": 10.428}, "sites": [["Ba", "2g", 0, 0.5, 0.252], ["Pd", "1a", 0, 0, 0], ["Pd", "1b", 0.5, 0.5, 0], ["Pd", "2g", 0, 0.5, 0.6266], ["Ga", "1c", 0.5, 0.5, 0.5], ["Ge", "1d", 0, 0, 0.5], ["Ge", "2g", 0, 0.5, 0.8831]]}}, "values": {"formation_energy_eV_per_atom": -0.683, "energy_above_hull_meV_per_atom": 53, "cohesive_energy_eV_per_atom": 4.18, "band_gap_eV": 0.0, "states_at_fermi_level_per_eV_per_atom": 0.66, "unenhanced_sommerfeld_coefficient_mJ_per_K2_per_mol_of_atoms": 1.55, "density_g_per_cm3": 7.78, "volume_Å3_per_atom": 21.09, "magnetic_order": "none", "dimensions_of_bonding": 3, "is_polar": false, "nearest_neighbours_Å": {"Pd–Ge": 2.56, "Pd–Ga": 2.6, "Ba–Ga": 3.42}, "neighbours": {"Ba": "2 Ga at 3.42 Å, 6 Ge (2 at 3.42 and 4 at 3.48 Å) and 8 Pd (4 at 3.43 and 4 at 3.46 Å) [1 more Ge at 3.83 Å]", "Pd1 and Pd2": "4 Ge at 2.56 Å, 4 Pd at 3.18 Å and 4 Ba at 3.46 Å", "Pd3": "2 Ga at 2.60 Å, 3 Ge (2 at 2.60 and 1 at 2.69 Å) and 4 Ba at 3.43 Å", "Ga": "4 Pd at 2.60 Å, 4 Ge at 3.18 Å and 4 Ba at 3.42 Å", "Ge1": "4 Pd at 2.60 Å, 4 Ga at 3.18 Å and 4 Ba at 3.42 Å", "Ge2": "5 Pd (4 at 2.56 and 1 at 2.69 Å) and 4 Ba at 3.48 Å [1 more Ba at 3.83 Å]"}, "shortest_distances_of_other_pairs_Å": {"Ge–Ge": 4.0}, "lowest_mixture_of_other_formulas": [{"formula": "BaPd2Ge2", "space_group": "Cmcm", "share_of_atoms": 0.5, "formation_energy_eV_per_atom": -0.717, "structure_is_from": "Alexandria"}, {"formula": "BaPdGe", "space_group": "P2_13", "share_of_atoms": 0.3, "formation_energy_eV_per_atom": -0.822, "structure_is_by_analogy": true}, {"formula": "PdGa", "space_group": "P2_13", "share_of_atoms": 0.2, "formation_energy_eV_per_atom": -0.656, "structure_is_from": "the Materials Project"}], "energy_above_that_mixture_meV_per_atom": 53}, "notes_on_the_results": {"notes": ["The formation energy is relative to bcc Ba, fcc Pd (ferromagnetic in r²SCAN, unlike the real metal; the moments lower that metal by about 10 meV per Pd atom), α-Ga and diamond Ge.", "No lower state came from starting with parallel spins."]}, "run_times": {"relaxation_and_ground_state": ["The learned potential PET-MAD, first guess at the structure, which DFT may not use (10 atoms): 12 s on 4 vCPUs (AMD EPYC).", "r²SCAN single point, 5 runs (10 atoms): from 17 s (144 k-points, light settings) to 39 s (432 k-points) on 4 vCPUs (AMD EPYC), summing to 2.4 min.", "r²SCAN relaxation (10 atoms, 192 k-points, 5 steps): 14 s on 16 vCPUs (AMD EPYC).", "r²SCAN single point with band energies (10 atoms, 216 k-points, bands at 121 k-points): 19 s on 16 vCPUs (AMD EPYC).", "Together these used 19 vCPU-minutes."]}}